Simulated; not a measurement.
{"formula": "LaY2AcSe4", "space_group": "P2/m", "property": "Bader charges", "method": {"name": "r²SCAN+rVV10, with Bader's analysis of the density", "program": "our DFT code", "known_error": "In our tests on over 100 crystals, our DFT code's and VASP's mean charges of an element differed by 0.01 e in the median, and by about 0.3 e at most, in perchlorates, where our DFT code's match a calculation with all the electrons."}, "notes": ["A Bader charge is not an oxidation state: in a salt it's usually smaller, and in an alloy it also counts how the atoms share the space.", "Our own script averages the atoms' charges, and gives any maximum of the density on a bond between two like atoms of a non-metal or metalloid to those atoms.", "Electrons between the atoms, as in an electride, count as an atom's unless the density has a maximum there.", "The values leave out spin–orbit coupling."], "values": {"mean_charges_e": {"La": 1.4, "Y": 1.75, "Ac": 1.57, "Se": -1.62}, "mean_basin_volumes_Å3": {"La": 24.6, "Y": 16.0, "Ac": 26.9, "Se": 32.1}}, "structure": {"cell": {"a": 7.182, "b": 4.153, "c": 7.497, "beta": 108.65}, "sites": [["La", "1a", 0, 0, 0], ["Y", "1f", 0, 0.5, 0.5], ["Y", "1g", 0.5, 0, 0.5], ["Ac", "1e", 0.5, 0.5, 0], ["Se", "2m", 0.2377, 0, 0.7231], ["Se", "2n", 0.2545, 0.5, 0.2739]], "relaxed_in": "r²SCAN+rVV10", "starting_structure": "a calculated one from the Alexandria database"}, "ground_state": {"method": "r²SCAN+rVV10", "program": "our DFT code", "energy_above_hull_meV_per_atom": 9, "magnetic_order": "none"}, "run_times": {"this_property": ["Our DFT code, r²SCAN+rVV10 single point with Bader charges (8 atoms, 420 k-points): 36 s on 16 vCPUs (Intel Xeon)."]}}